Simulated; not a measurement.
{"formula": "Ba3Bi(BO3)3", "space_group": "R-3", "property": "relaxed structure and formation energy", "method": {"name": "r²SCAN", "program": "dft", "known_error": "On oxides and halides in our tests, it missed measured formation enthalpies by 0.07 eV per atom and volumes by 1% on average. Its competing phases and elements may have used any of our builds. Put on one zero, their energies agreed within 0.13 meV per atom in nine of ten, but about one magnetic run in fifty ended in another state."}, "notes": ["A learned potential took the relaxation's first steps, and DFT finished it. No distortion of lower symmetry was looked for, except any that an order of spins or orbitals brings, so the crystal may be unstable against one.", "The values with spin–orbit coupling rest on a further run, with no atom moved. All the others leave it out. In our tests on four compounds of Pb, formation energies lay 0.12 eV per atom below measured enthalpies on average without the coupling, and 0.03 below with it.", "The hull is built from a list of measured and predicted phases of these elements, in the same method. Most of those were relaxed by a learned potential and then loosely by DFT, which in a few left the potential's cell as it was.", "Without spin–orbit coupling, which lowers free atoms of Tl, Pb, Bi and Po, the cohesive energy is too high.", "A label such as Bi1 counts that element's sites, in the structure's order.", "The formation energy is relative to bcc Ba, rhombohedral Bi, α-rhombohedral B and O₂ molecules.", "Our list of phases has no other structure of this formula, so none was compared.", "With spin–orbit coupling a gap in r²SCAN is usually too narrow, so it needn't be nearer the real one than the gap without."], "structure": {"cell": {"a": 12.983, "c": 9.657}, "sites": [["Ba", "18f", 0.0394, 0.4667, 0.3074], ["Bi", "3a", 0, 0, 0], ["Bi", "3b", 0, 0, 0.5], ["B", "18f", 0.0576, 0.1968, 0.2381], ["O", "18f", 0.0058, 0.2569, 0.1839], ["O", "18f", 0.0386, 0.879, 0.1554], ["O", "18f", 0.0535, 0.1775, 0.3804]], "relaxed_in": "r²SCAN", "before_relaxation": {"source": "a guess, made by putting other elements into another crystal's structure, and relaxing or resizing it with learned potentials", "space_group": "R-3", "cell": {"a": 12.995, "c": 9.635}, "sites": [["Ba", "18f", 0.039, 0.4662, 0.3075], ["Bi", "3a", 0, 0, 0], ["Bi", "3b", 0, 0, 0.5], ["B", "18f", 0.0573, 0.197, 0.239], ["O", "18f", 0.0053, 0.2565, 0.1839], ["O", "18f", 0.0389, 0.8798, 0.1566], ["O", "18f", 0.0544, 0.1793, 0.3817]]}}, "values": {"formation_energy_eV_per_atom": -2.728, "energy_above_hull_meV_per_atom": 0, "cohesive_energy_eV_per_atom": 6.01, "band_gap_eV": 3.82, "gap_is_direct": false, "least_direct_gap_eV": 3.84, "density_g_per_cm3": 5.64, "volume_Å3_per_atom": 14.68, "magnetic_order": "none", "formation_energy_with_spin_orbit_eV_per_atom": -2.696, "band_gap_with_spin_orbit_eV": 3.14, "least_direct_gap_with_spin_orbit_eV": 3.15, "dimensions_of_bonding": 3, "is_polar": false, "nearest_neighbours_Å": {"B–O": 1.36, "Bi–O": 2.35, "Ba–O": 2.65}, "neighbours": {"Ba": "9 O at 2.65 to 3.04 Å", "Bi1": "6 O at 2.40 Å [BiO₆ octahedron, angles 85 to 95°]", "Bi2": "6 O at 2.35 Å [BiO₆ octahedron, angles 82 to 98°]", "B": "3 O (1 at 1.36 and 2 at 1.39 Å)", "O1": "1 B at 1.36 Å and 4 Ba at 2.65 to 3.04 Å", "O2": "1 B at 1.39 Å, 1 Bi at 2.40 Å (B–O–Bi 114°) and 2 Ba at 2.71 and 2.83 Å", "O3": "1 B at 1.39 Å, 1 Bi at 2.35 Å (B–O–Bi 129°) and 3 Ba (1 at 2.84, 1 at 2.91 and 1 at 2.99 Å)"}, "shortest_distances_of_other_pairs_Å": {"Ba–B": 3.1, "Ba–Bi": 3.64}, "lowest_mixture_of_other_formulas": [{"formula": "BaBiO(BO3)", "space_group": "Pnma", "share_of_atoms": 0.438, "formation_energy_eV_per_atom": -2.4, "structure_is_from": "the Materials Project"}, {"formula": "Ba3(BO3)2", "space_group": "C2/c", "share_of_atoms": 0.344, "formation_energy_eV_per_atom": -3.026, "structure_is_from": "our own calculations"}, {"formula": "BaB2O4", "space_group": "P2_1/c", "share_of_atoms": 0.219, "formation_energy_eV_per_atom": -2.903, "structure_is_from": "our own calculations"}], "energy_above_that_mixture_meV_per_atom": -3}, "notes_on_the_results": {"notes": ["Through its 9 O, Ba shares faces with 2 Ba and 1 Bi, edges with 5 Ba and 3 B, and corners with 4 Ba, 2 Bi and 3 B. Through its 6 O, Bi1 shares corners with 12 Ba and 6 B. Through its 6 O, Bi2 shares faces with 6 Ba, and corners with 6 B. Through its 3 O, B shares edges with 3 Ba, and corners with 3 Ba and 2 Bi.", "The BaB₂O₄ in the mixture lies 8 meV per atom below a measured form, which is in space group R3c (COD 2015570).", "The relaxed crystal is itself among the listed phases, one built by analogy with a form of Ba₃InB₃O₉.", "No moments survive from a start with parallel spins.", "The band gap is indirect, from a point near k = (0.99, −0.95, 0.07) to the zone-boundary point k = (0.5, 0.5, 0). At their nearest, the two edges' k-points lie 0.26 Å⁻¹ apart. The least direct gap lies at the zone-boundary point k = (0.5, 0.5, 0). Here k is in the reciprocal axes of the conventional cell.", "Without spin–orbit coupling, a wide gap in r²SCAN of an oxide of Bi is typically within about 10% of the measured edge of absorption."]}, "run_times": {"relaxation_and_ground_state": ["The learned potential PET-MAD, first guess at the structure, which DFT may not use (32 atoms): 12 s on 4 vCPUs (Intel Xeon).", "r²SCAN single point, 2 runs (32 atoms): 9 s (3×3×3 k-mesh, spin-polarised) and 11 s (100 k-points) on 16 vCPUs (AMD EPYC).", "r²SCAN single point (32 atoms, 3×3×3 k-mesh): 13 s on 4 vCPUs (AMD EPYC).", "r²SCAN relaxation (32 atoms, 3×3×3 k-mesh, 5 steps): 10 s on 16 vCPUs (AMD EPYC).", "r²SCAN single point with band energies, 3 runs (32 atoms, 3×3×3 k-mesh): from 11 s (bands at 31 k-points) to 18 s (bands at 57 k-points) on 16 vCPUs (AMD EPYC), summing to 41 s.", "r²SCAN+SOC single point with band energies, 2 runs (32 atoms, 3×3×3 k-mesh): 19 s (bands at 10 k-points) and 21 s (with a search for the band edges over many further k-points) on 16 vCPUs (AMD EPYC).", "Together these used 31 vCPU-minutes."]}}